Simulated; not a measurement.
{"material": "amorphous Sb₃₃Ge₁₇Te₅₀", "family": "selector and phase-change alloys", "design": {"base": "Te", "second": "Ge", "second_percent": 17, "third": "Sb", "third_percent": 33, "fourth": null, "fourth_percent": 0}, "nominal_atomic_percent": {"Ge": 17.0, "Sb": 33.0, "Te": 50.0}, "method": "One cell of this glass, which learned potentials quenched from the melt and DFT then relaxed. One cell's values scatter about the glass's. The melts were cooled under a load, which was chosen to bring six trial glasses near their measured densities. So fast a quench leaves more disorder than a real glass has, and the composition may really crystallise or unmix. The cells were relaxed in r²SCAN+rVV10 at one k-point, without spin, first by VASP and then more tightly by our DFT code, which moved this cell's atoms by up to 0.89 Å. The density, the neighbours, the spectrum and HSE06's levels are our DFT code's, of the cells as it left them. The moduli, the formation energy and any dielectric constant are VASP's, of the cells as VASP had left them. A cell counts as relaxed if no force is over 0.15 eV/Å. A learned potential proposes how the ions follow a strain or a field, and directions in which it slides are pinned. That can leave one cell's modulus a fifth too high. The moduli are Voigt's averages, an upper bound. Neighbours are counted within 0.4 Å of the sum of their covalent radii but not across four-membered rings, and their means are over the atoms. The mean bond length averages each kind of bond's median. The formation energy is from the elements' crystals and molecules, whose runs had their own cutoff and k-meshes, with no correction. The electrons' responses are plain r²SCAN's. The spectrum is our DFT code's, of independent electrons on a 2×2×2 mesh, with the empty bands raised by HSE06's shift. Tauc's line is fitted where α is 100,000 to 400,000 per cm. The index is at 1550 nm, from that spectrum alone. The index leaves out the defects' absorption, below the Tauc gap or under 0.25 eV in r²SCAN. A nearly gapless cell's index can be a fifth from the others'. In plain r²SCAN this cell's gap is 0.46 eV at Γ, but 0.21 eV on the spectrum's mesh, so a gap at Γ overstates its band gap.", "check_against_measurements": {"summary": "Against measurements on chalcogenide films and glasses, this method's mean error, and its root-mean-square error in a change, were: density 3% low and 4% (32 cases, and 1 with no value); Young's modulus 14% low and 20% (32 cases); index 7% high and 11% (18 cases); dielectric constant κ 4% high and 24% (8 cases, and 2 with no value); Tauc gap 22% low and 29% (27 cases). Over amorphous materials of all sorts, they were 1% high and 2% for 50 bond lengths, and 1% high and 13% for 53 coordination numbers. Between like materials the Tauc gap did no better than predicting no change. There were too few cases to judge dielectric constant κ. No formation energy or thermal conductivity was compared. The check didn't have our DFT code's relaxation, spectra and levels, so the errors with those are untested.", "properties": {"density": {"bar": "met", "least_change_taken_as_resolved": "10%"}, "Young's modulus": {"bar": "missed, with an error in a change of 20%, against a bar of 13% and 44% for predicting no change", "least_change_taken_as_resolved": "22%"}, "refractive index": {"bar": "missed, with an error in a change of 11%, against a bar of 3.5% and 22% for predicting no change", "least_change_taken_as_resolved": "13%"}, "mean bond length": {"bar": "missed, with an error in a change of 2.7% among films, against a bar of 2% and 22% for predicting no change", "least_change_taken_as_resolved": "4%"}, "mean coordination number": {"bar": "missed, with an error in a change of 13% (15% among films), against a bar of 10% and 69% for predicting no change", "least_change_taken_as_resolved": "17%"}}, "failed": {"Tauc gap, between like materials": "an error in a change of 29%, against a bar of 9% and 24% for predicting no change"}}, "atoms_in_the_cell": {"Ge": 17, "Sb": 34, "Te": 51}, "density_g_per_cm3": 5.735, "youngs_modulus_gpa": null, "mean_coordination": 2.765, "mean_bond_length_angstrom": 2.8, "formation_energy_ev_per_atom": 0.038, "refractive_index": 5.084, "tauc_gap_ev": 0.515, "bulk_modulus_gpa": null, "shear_modulus_gpa": null, "hse06_gap_between_levels_at_gamma_ev": 0.681, "failures": ["It gave no response to a field. As VASP had left it, its Born charges missed their sum rule by over 0.1 e an atom, as a stalled run's can, and it is left out."], "structure_from_the_learned_potential": {"cubic_cell_side_angstrom": 14.923, "positions_angstrom": {"Ge": [[10.054, 4.077, 9.065], [4.11, 5.446, 8.526], [8.205, 10.787, 0.723], [7.467, 7.225, 8.677], [5.189, 13.277, 11.304], [14.659, 10.032, 8.797], [7.832, 10.426, 3.23], [0.809, 8.331, 3.83], [9.157, 6.826, 1.75], [9.308, 8.076, 10.076], [1.686, 7.72, 10.999], [2.346, 7.09, 7.844], [8.949, 13.158, 0.857], [12.1, 12.885, 7.365], [3.587, 11.173, 1.658], [10.147, 3.982, 4.422], [3.915, 14.898, 8.214]], "Sb": [[11.423, 14.853, 11.142], [0.884, 3.458, 7.461], [10.71, 9.229, 0.84], [1.842, 5.59, 1.006], [5.566, 13.461, 4.769], [11.173, 6.716, 6.803], [9.918, 14.853, 4.041], [13.451, 8.775, 1.742], [5.615, 13.834, 13.893], [2.557, 4.296, 5.123], [2.663, 1.222, 4.757], [1.154, 11.108, 12.884], [5.883, 5.001, 14.892], [5.036, 7.444, 2.993], [9.206, 2.658, 0.778], [12.98, 4.843, 1.043], [11.571, 10.793, 13.511], [14.419, 12.767, 8.779], [1.131, 1.67, 11.696], [2.597, 8.343, 1.717], [2.932, 13.534, 3.177], [11.051, 1.848, 7.614], [8.837, 10.899, 12.615], [1.292, 2.111, 0.935], [0.159, 0.081, 14.028], [6.945, 11.449, 8.322], [12.269, 11.031, 3.652], [0.078, 13.798, 2.413], [12.285, 3.373, 12.101], [11.291, 7.894, 13.264], [10.967, 10.664, 6.264], [3.218, 2.714, 13.45], [6.378, 2.437, 10.035], [14.477, 12.43, 4.888]], "Te": [[5.772, 6.201, 10.387], [11.329, 2.255, 2.634], [0.043, 6.079, 8.245], [5.246, 10.296, 3.78], [11.609, 6.32, 3.035], [6.354, 7.739, 0.433], [12.384, 4.147, 6.235], [8.709, 1.923, 5.859], [5.238, 4.625, 6.355], [5.642, 10.761, 10.728], [10.087, 13.9, 8.666], [9.89, 10.572, 9.659], [2.939, 3.286, 9.388], [2.956, 9.025, 13.01], [12.542, 14.886, 5.699], [4.227, 4.495, 2.233], [4.379, 12.387, 7.121], [1.841, 10.803, 4.693], [8.409, 7.77, 12.491], [3.772, 0.879, 1.593], [1.428, 0.125, 7.05], [0.002, 4.23, 12.536], [2.766, 13.815, 10.518], [2.665, 13.167, 14.272], [14.769, 1.538, 3.347], [13.446, 8.968, 6.688], [12.289, 1.216, 13.934], [5.697, 11.087, 14.74], [7.795, 4.372, 2.517], [8.724, 13.892, 13.244], [14.839, 11.01, 0.565], [13.293, 1.591, 9.773], [6.375, 8.93, 7.088], [2.398, 9.496, 8.866], [8.706, 8.127, 4.134], [6.897, 14.543, 9.745], [10.555, 4.877, 14.274], [13.249, 12.72, 11.362], [14.133, 8.908, 11.112], [11.41, 6.444, 9.696], [5.81, 1.917, 12.762], [5.411, 1.23, 5.582], [11.49, 13.211, 1.808], [7.563, 0.07, 2.14], [14.143, 7.047, 14.453], [8.82, 3.275, 11.245], [8.542, 12.243, 5.163], [2.88, 7.343, 5.313], [3.545, 5.457, 13.029], [0.174, 5.256, 3.332], [8.459, 5.276, 7.201]]}}, "structure_relaxed_by_dft": {"cubic_cell_side_angstrom": 15.096, "positions_angstrom": {"Ge": [[10.124, 4.088, 9.133], [4.105, 5.549, 8.695], [8.475, 10.802, 1.024], [7.465, 7.339, 8.763], [5.242, 13.394, 11.392], [14.759, 10.031, 8.941], [7.901, 10.652, 3.463], [0.677, 8.05, 3.801], [9.264, 7.043, 1.803], [9.307, 8.233, 10.119], [1.778, 7.884, 11.255], [2.323, 7.158, 7.93], [9.102, 13.225, 0.945], [12.237, 12.987, 7.421], [2.707, 11.264, 1.611], [10.371, 4.156, 4.435], [4.0, 14.892, 8.255]], "Sb": [[11.608, 14.872, 11.272], [0.915, 3.445, 7.745], [11.013, 9.36, 0.839], [1.913, 5.499, 1.156], [5.574, 13.569, 4.74], [11.291, 6.735, 6.931], [9.916, 0.002, 4.095], [13.897, 9.057, 1.456], [5.731, 13.931, 14.025], [2.566, 4.23, 5.432], [2.71, 1.286, 4.933], [1.463, 11.522, 12.7], [5.881, 5.005, 0.222], [5.111, 7.572, 3.234], [9.375, 2.991, 0.817], [13.117, 4.963, 1.168], [11.313, 11.121, 13.652], [14.51, 12.753, 8.876], [1.261, 1.793, 11.94], [2.616, 8.187, 1.861], [2.981, 13.668, 3.068], [11.239, 1.891, 7.579], [8.588, 11.298, 12.524], [1.175, 2.091, 0.953], [0.082, 0.139, 14.134], [6.963, 11.524, 8.303], [12.393, 11.182, 3.57], [0.17, 13.986, 2.594], [12.602, 3.352, 12.124], [11.333, 8.267, 13.295], [11.121, 10.805, 6.198], [3.381, 2.791, 13.704], [6.46, 2.38, 10.066], [14.634, 12.447, 4.896]], "Te": [[5.831, 6.276, 10.515], [11.461, 2.359, 2.679], [0.092, 6.04, 8.542], [5.27, 10.495, 3.533], [11.747, 6.517, 3.095], [6.334, 7.743, 0.601], [12.627, 4.25, 6.332], [8.878, 2.057, 5.978], [5.211, 4.624, 6.547], [5.623, 10.84, 10.73], [10.294, 14.072, 8.794], [9.937, 10.639, 9.549], [3.017, 3.337, 9.604], [3.124, 9.364, 13.107], [12.664, 14.992, 5.749], [4.3, 4.53, 2.518], [4.377, 12.414, 7.076], [1.727, 10.749, 4.198], [8.524, 8.104, 12.629], [3.693, 0.837, 1.507], [1.497, 0.044, 7.178], [0.089, 4.305, 12.595], [2.805, 13.876, 10.568], [2.824, 13.441, 14.335], [15.0, 1.539, 3.431], [13.595, 9.037, 6.776], [12.566, 1.387, 14.157], [6.298, 11.148, 14.536], [8.028, 4.655, 2.688], [8.934, 14.118, 13.544], [0.073, 11.294, 0.271], [13.546, 1.481, 10.04], [6.323, 8.994, 7.138], [2.343, 9.569, 9.014], [8.768, 8.285, 4.229], [6.974, 14.654, 9.833], [10.683, 5.048, 14.442], [13.297, 12.624, 11.424], [14.318, 8.952, 11.289], [11.391, 6.479, 9.832], [5.855, 1.915, 12.81], [5.45, 1.09, 5.7], [11.601, 13.501, 1.991], [7.662, 15.057, 2.182], [14.507, 6.996, 14.675], [8.873, 3.237, 11.281], [8.657, 12.483, 5.414], [2.81, 7.533, 5.421], [3.702, 5.568, 13.401], [0.15, 5.062, 3.399], [8.54, 5.393, 7.317]]}}, "structure_as_vasp_had_left_it": {"cubic_cell_side_angstrom": 15.105, "positions_angstrom": {"Ge": [[10.138, 4.126, 9.139], [4.106, 5.564, 8.656], [8.304, 10.804, 0.847], [7.488, 7.372, 8.782], [5.211, 13.458, 11.474], [14.799, 10.053, 8.905], [7.935, 10.613, 3.357], [0.76, 8.346, 3.856], [9.286, 6.975, 1.766], [9.301, 8.194, 10.231], [1.754, 7.842, 11.204], [2.335, 7.178, 7.886], [9.055, 13.19, 0.897], [12.218, 13.003, 7.397], [3.598, 11.299, 1.62], [10.349, 4.124, 4.439], [4.011, 15.01, 8.321]], "Sb": [[11.604, 14.931, 11.263], [0.902, 3.442, 7.714], [10.992, 9.337, 0.812], [1.894, 5.618, 1.146], [5.569, 13.611, 4.791], [11.322, 6.758, 6.903], [9.924, 15.082, 4.071], [13.835, 9.026, 1.442], [5.602, 14.028, 14.116], [2.549, 4.224, 5.383], [2.712, 1.287, 4.899], [1.307, 11.39, 12.756], [5.856, 5.031, 0.16], [5.143, 7.466, 3.229], [9.365, 2.919, 0.829], [13.15, 4.908, 1.193], [11.578, 10.956, 13.601], [14.525, 12.787, 8.818], [1.235, 1.788, 11.894], [2.675, 8.305, 1.864], [3.102, 13.647, 3.057], [11.197, 1.89, 7.594], [8.823, 11.083, 12.662], [1.184, 2.098, 0.912], [0.12, 0.109, 14.113], [6.914, 11.611, 8.404], [12.477, 11.162, 3.586], [0.238, 13.881, 2.51], [12.564, 3.391, 12.158], [11.394, 8.068, 13.384], [11.118, 10.814, 6.151], [3.351, 2.804, 13.677], [6.465, 2.402, 10.055], [14.646, 12.54, 4.941]], "Te": [[5.808, 6.302, 10.498], [11.478, 2.333, 2.682], [0.091, 6.061, 8.466], [5.305, 10.426, 3.733], [11.765, 6.5, 3.079], [6.351, 7.769, 0.587], [12.617, 4.233, 6.339], [8.857, 2.063, 5.949], [5.216, 4.628, 6.509], [5.611, 10.908, 10.834], [10.265, 14.074, 8.776], [9.862, 10.697, 9.83], [3.003, 3.363, 9.585], [3.025, 9.267, 13.148], [12.65, 15.045, 5.756], [4.268, 4.559, 2.469], [4.369, 12.502, 7.173], [1.799, 10.905, 4.495], [8.546, 7.868, 12.706], [3.726, 0.883, 1.485], [1.516, 0.072, 7.177], [0.065, 4.316, 12.624], [2.794, 13.987, 10.608], [2.698, 13.364, 14.384], [15.018, 1.424, 3.364], [13.634, 9.044, 6.758], [12.548, 1.344, 14.108], [5.852, 11.292, 14.938], [8.007, 4.604, 2.679], [8.847, 13.997, 13.473], [14.909, 11.293, 0.148], [13.509, 1.556, 10.002], [6.407, 9.071, 7.164], [2.377, 9.578, 8.993], [8.794, 8.275, 4.184], [6.994, 14.674, 9.923], [10.678, 4.985, 14.468], [13.354, 12.723, 11.39], [14.33, 8.981, 11.255], [11.436, 6.531, 9.813], [5.843, 1.941, 12.804], [5.454, 1.147, 5.667], [11.576, 13.457, 1.981], [7.659, 15.05, 2.147], [14.459, 6.986, 14.651], [8.855, 3.312, 11.293], [8.716, 12.439, 5.324], [2.867, 7.532, 5.378], [3.68, 5.588, 13.361], [0.149, 5.101, 3.385], [8.549, 5.436, 7.311]]}}, "notes_on_the_results": {"why_null": "Values of youngs_modulus_gpa, bulk_modulus_gpa and shear_modulus_gpa that aren't known to be sound are left out."}, "run_times": ["melt and quench on a learned NEP in LAMMPS, and an anneal on PET-MAD-S 1.6, 6 runs (98 to 102 atoms): 854 to 1,156 s each on 4 vCPUs (AMD EPYC).", "r²SCAN+rVV10 relaxation in our DFT code, 6 runs (98 to 102 atoms): 74 to 267 s each on 8 vCPUs (AMD EPYC, Intel Xeon).", "r²SCAN optical spectrum and HSE06 levels in our DFT code, 6 runs (98 to 102 atoms): 118 to 210 s each on 16 vCPUs (AMD EPYC, Intel Xeon)."]}